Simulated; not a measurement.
{"formula": "YWN3", "space_group": "C2/c", "property": "point defect", "of": {"defect": "interstitial N"}, "method": {"name": "DD-RSH-CAM supercell at one k-point, with the atoms held where r²SCAN left them after a search in PBEsol, and corrected for its size", "program": "VASP 6.6.1, with our DFT code for the band gap and the permittivities, and pydefect 0.10.1 for the correction", "known_error": "This sort of defect wasn't checked systematically, but donors' levels deeper than 0.1 eV were 0.4 eV from measured ones on average, and anion vacancies' 0.2 eV."}, "notes": ["Charges from +3 to −3 were calculated, in a supercell of 60 atoms whose images lie 9.5 Å apart. There, at one mean-value k-point, away from Γ, VASP relaxed 24 defect structures with PBEsol, and then, with r²SCAN, the best at each charge that the defect held. A relaxation stops, often at its first step in the second functional, once it is predicted to gain under 4 meV more in the first or 8 meV in the second, and that gain is counted. One that runs out of steps may have up to 50 meV left. The size correction (after Kumagai and Oba) uses a static permittivity of 13.3 to 17.0 by axis.", "The search stops at a charge of +3, though the defect has more electrons to lose. So a level may be missing where the Fermi level is low.", "Each charge's spin was chosen at a k-point that splits degenerate levels, and in PBEsol unless another came close there, so a higher one may be the true one. Only its likeliest places were calculated, so a lower one may have been missed. Only the nearest neighbours are listed, so longer bonds may be left out.", "The remaining notes are on the crystal's structure and ground state.", "The gap in r²SCAN is typically 20 to 30% too narrow, by our tests."], "caution": "Some of these results are doubtful; see the notes after them.", "structure": {"cell": {"a": 10.997, "b": 9.484, "c": 6.237, "beta": 111.24}, "sites": [["Y", "4e", 0, 0.0893, 0.25], ["Y", "4e", 0, 0.7059, 0.25], ["W", "8f", 0.2091, 0.4093, 0.2321], ["N", "8f", 0.1112, 0.1097, 0.6535], ["N", "8f", 0.133, 0.2417, 0.154], ["N", "8f", 0.143, 0.5011, 0.4436]], "relaxed_in": "r²SCAN", "starting_structure": "a calculated one from the Materials Project"}, "values": {"host_band_gap_eV": 3.75, "stable_charges": [3, 1, 0, -1, -3], "further_charges_may_be_stable": true, "transition_levels": [{"charges": "+3/+1", "above_valence_band_eV": 1.19, "below_conduction_band_eV": 2.55}, {"charges": "+1/0", "above_valence_band_eV": 1.82, "below_conduction_band_eV": 1.93}, {"charges": "0/-1", "above_valence_band_eV": 2.12, "below_conduction_band_eV": 1.62}, {"charges": "-1/-3", "above_valence_band_eV": 3.27, "below_conduction_band_eV": 0.47}]}, "ground_state": {"method": "r²SCAN", "program": "our DFT code", "energy_above_hull_meV_per_atom": 14, "magnetic_order": "none"}, "notes_on_the_results": {"notes": ["VASP then ran DD-RSH-CAM on eight of the defect's structures and on the perfect cell, with the atoms held. Those are the states that were stable in r²SCAN or might become so, and the hybrid hasn't tested any other charge. The valence-band top is the perfect cell's highest level, moved by r²SCAN's step from its k-point to the true top, and the gap of 3.7 eV is DD-RSH-CAM's by our DFT code. These values leave out spin–orbit coupling, which narrows the ground state's gap by 0.02 eV. DD-RSH-CAM's share of exact exchange falls from 100% at short range to 16% at long range, which is the inverse of the crystal's electronic permittivity, and is half way between at 0.4 Å. Where a band edge is made of d levels whose shell isn't full, DD-RSH-CAM's gap can be far too wide: by 1 to 3 eV in the monoxides from MnO to NiO (Liu et al., 2020, J. Phys.: Condens. Matter 32, 015502). In our tests it is 0.7 eV too wide in TiO₂, whose shell is empty, and in LiCoO₂, whose cobalt has no moment, it is 6.5 eV where HSE06 gives 4.2.", "As the Fermi level rises through the gap, the defect's charge goes from +3 to +1, then 0, then −1, then −3. (+3/+1) lies 1.19 eV above the valence-band top and 2.55 eV below the conduction-band bottom. It takes more than one electron at once, but there the charge +2 lies 0.05 eV higher, so near that a negative U isn't shown. (+1/0) lies 1.82 eV above the valence-band top and 1.93 eV below the conduction-band bottom. (0/−1) lies 2.12 eV above the valence-band top and 1.62 eV below the conduction-band bottom. (−1/−3) lies 3.27 eV above the valence-band top and 0.47 eV below the conduction-band bottom. It takes more than one electron at once (negative U), and there the charge −2 lies 0.45 eV higher.", "Counting from the valence-band top, the study from r²SCAN's energies, in HSE06's gap of 3.4 eV, has (+3/+1) at 0.95 eV; (+1/0) at 1.43 eV; (0/−1) at 1.82 eV; (−1/−3) at 2.91 eV. That puts (+3/+1) 2.42 eV, (+1/0) 1.95 eV, (0/−1) 1.56 eV and (−1/−3) 0.47 eV below HSE06's conduction-band bottom.", "At a charge of −3, it has 2 W at 1.97 to 2.05 Å and 1 Y at 2.35 Å, and one N atom has moved 1.2 Å away from it. At a charge of −1, it has 1 N at 1.49 Å. At a charge of 0, with one unpaired electron and 72% of the atoms' spin on two N, it has 1 N at 1.39 Å. At a charge of +1, it has 1 N at 1.27 Å. At a charge of +3, it has 2 N at 1.33 Å, and one Y atom has moved 1.1 Å away from it.", "At a charge of +1, DD-RSH-CAM leaves a force of 2.4 eV/Å, net of any in the perfect cell, on an atom, so that state might gain up to some tenths of an eV by relaxing.", "The remaining notes are on the crystal's structure and ground state.", "The crystal lies 14 meV per atom above another structure of this formula, one from our own calculations in space group Pnma."]}, "run_times": {"this_property": ["Our DFT code, r²SCAN DFPT permittivity and Born charges with their ground state (20 atoms, 48 k-points, further k-points of its own for the field's response): 53 s on 4 vCPUs (Intel Xeon 6975P-C).", "Our DFT code, RPA@r²SCAN dielectric matrix at one q-point with its ground state (20 atoms, 2 k-points, 1,265 empty bands, 150 eV screening cutoff): 34 s on 16 vCPUs (AMD EPYC).", "Our DFT code, DD-RSH-CAM single point (20 atoms, 36 k-points): 1.9 min on 16 vCPUs (AMD EPYC).", "Our DFT code, DD-RSH-CAM's screened stand-in single point with band energies (20 atoms, 36 k-points, bands at 7 k-points): 2.9 min on 16 vCPUs (AMD EPYC).", "Our DFT code, r²SCAN single point (20 atoms, 36 k-points): 11 s on 4 vCPUs (Intel Xeon 6975P-C).", "Our DFT code, HSE06 single point with band energies (20 atoms, 36 k-points, bands at 7 k-points): 3.3 min on 16 vCPUs (AMD EPYC).", "Our DFT code, r²SCAN single point with band energies (20 atoms, 75 k-points, bands at 4 k-points): 19 s on 4 vCPUs (Intel Xeon Platinum 8488C).", "Our DFT code, r²SCAN DFPT Γ-point phonons, permittivity and Born charges with their ground state (20 atoms, 48 k-points, further k-points of its own for the field's response): 5 s on one H100 GPU.", "pydefect, finite-size charge corrections, 41 runs: 2 to 5 s each on 4 vCPUs (AMD EPYC), summing to 1.8 min.", "Its runs, timed or not, include those on the perfect crystal, and the semilocal search for the defect's structures."]}}